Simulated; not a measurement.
{"formula": "Ti3Ni2Zn3", "space_group": "P-62m", "property": "Bader charges", "method": {"name": "r²SCAN, with Bader's analysis of the density", "program": "our DFT code", "known_error": "In our tests on over 100 crystals, our DFT code's and VASP's mean charges of an element differed by 0.01 e in the median, and by about 0.3 e at most, in perchlorates, where our DFT code's match a calculation with all the electrons."}, "notes": ["A Bader charge is not an oxidation state: in a salt it's usually smaller, and in an alloy it also counts how the atoms share the space.", "Our own script averages the atoms' charges, and gives any maximum of the density on a bond between two like atoms of a non-metal or metalloid to those atoms.", "Electrons between the atoms, as in an electride, count as an atom's unless the density has a maximum there."], "values": {"mean_charges_e": {"Ti": 1.36, "Ni": -1.33, "Zn": -0.47}, "mean_basin_volumes_Å3": {"Ti": 10.4, "Ni": 16.3, "Zn": 16.8}}, "structure": {"cell": {"a": 6.583, "c": 3.04}, "sites": [["Ti", "3f", 0.4212, 0, 0], ["Ni", "2d", "1/3", "2/3", 0.5], ["Zn", "3g", 0.7703, 0, 0.5]], "relaxed_in": "r²SCAN", "starting_structure": "a calculated one from the Alexandria database"}, "ground_state": {"method": "r²SCAN", "program": "our DFT code", "energy_above_hull_meV_per_atom": 48, "magnetic_order": "none"}, "run_times": {"this_property": ["Our DFT code, r²SCAN single point with Bader charges (8 atoms, 1,024 k-points): 40 s on 4 vCPUs (AMD EPYC)."]}}